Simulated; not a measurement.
{"formula": "KNa2Tl3Cl6", "space_group": "C2/m", "property": "effective masses", "method": {"name": "r²SCAN+rVV10 without spin–orbit coupling or phonons, as the bare bands' conductivity masses, averaged over each edge's carriers at 300 K", "program": "The DFT code and BoltzTraP2 26.3.1", "known_error": "Without spin–orbit coupling, masses in compounds of Tl, Pb, Bi, Po or At can be far off, and in our tests on two lead chalcogenides were about four times the measured ones or more."}, "notes": ["A carrier's mass is the harmonic mean over directions.", "The distance to the next band is the least at one k-point, among the states within 0.1 eV of the edge.", "Spin–orbit coupling on its heavy atoms can change the masses markedly.", "Coordinates of k are in the reciprocal axes of the conventional cell.", "The remaining notes are on the crystal's structure and ground state.", "Without spin–orbit coupling, the gap in r²SCAN+rVV10 of a halide of Tl or Pb is typically about 10% too narrow.", "With spin–orbit coupling a gap in r²SCAN+rVV10 is usually too narrow, so it needn't be nearer the real one than the gap without."], "structure": {"cell": {"a": 18.935, "b": 4.227, "c": 8.748, "beta": 105.85}, "sites": [["K", "2a", 0, 0, 0], ["Na", "4i", 0.3282, 0, 0.6629], ["Tl", "2c", 0, 0, 0.5], ["Tl", "4i", 0.3367, 0, 0.1778], ["Cl", "4i", 0.1712, 0, 0.1093], ["Cl", "4i", 0.1759, 0, 0.5617], ["Cl", "4i", 0.4804, 0, 0.7462]], "relaxed_in": "r²SCAN+rVV10", "starting_structure": "a calculated one from the Alexandria database"}, "values": {"electron_mass_mₑ": 0.94, "electron_masses_by_direction_mₑ": {"along b": 0.62, "along c": 0.78, "normal to the bc plane": 3.4}, "electron_density_of_states_mass_mₑ": 1.5, "effective_density_of_conduction_states_at_300_K_per_cm3": 4.7e+19, "conduction_bottom_at": "zone-boundary point k = (0.5, 0.5, 0)", "distance_to_the_next_conduction_band_eV": 0.26, "hole_mass_mₑ": 1.4, "hole_masses_by_direction_mₑ": {"at 16° from [10−1]": 0.71, "along b": 2.5, "at 25° from [101]": 3.0}, "hole_density_of_states_mass_mₑ": 1.6, "effective_density_of_valence_states_at_300_K_per_cm3": 5e+19, "valence_top_at": "zone-boundary point k = (1, 0, −0.5)", "distance_to_the_next_valence_band_eV": 0.19}, "ground_state": {"method": "r²SCAN+rVV10", "program": "dft", "energy_above_hull_meV_per_atom": 36, "magnetic_order": "none"}, "run_times": {"this_property": ["r²SCAN+rVV10 single point with band energies, 5 runs (12 atoms, 36 k-points): from 6 s (bands at 50 k-points) to 21 s (bands at 320 k-points) on 16 vCPUs, summing to 67 s.", "BoltzTraP2, band interpolation and Boltzmann transport (12 atoms, 5 bands, 559 irreducible k-points): 7 s on 4 vCPUs (AMD EPYC).", "Together these used 18 vCPU-minutes."]}}